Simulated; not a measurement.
{"molecule": "SiEt2Cl", "what": "The cross section and rate for the ionisation of chlorodiethylsilicon by electrons, with its polarisability, in the gas", "formula": "C4H10ClSi", "ligands": {"Et": "ethyl"}, "about": "Each species is calculated as one molecule in vacuum, in its lowest form found. Molecules are chosen to fill series, and some have never been made.", "series": ["The ions of MEt2Cl, in the gas", "The ions of SiClX2, in the gas", "The ions of SiEt2X, in the gas", "The ions of SiEtₙCl, in the gas", "The ions of SiEt₃₋ₙClₙ, in the gas", "The ions of SiEt2Clₙ, in the gas"], "method": {"structure": "The lowest form found of the neutral, a doublet, from starts that the learned potential OrbMol-v2 proposed. It was relaxed in ωB97X-D3(BJ), in PySCF.", "cross_section": "The binary-encounter-Bethe (BEB) model of Kim and Rudd (Phys. Rev. A 50, 3954), a formula with no fitted constant, on the binding and kinetic energies of Hartree–Fock orbitals from PySCF 2.15.1. Those are in def2-TZVP. The level with the largest share (96%) of the orbital that ωB97X-D3(BJ)'s ion lacks is moved to ωB97M-V's vertical ionisation energy, as is any that lies above that, and the others keep Hartree–Fock's energies, which are often too deep. The rates depend strongly on those levels, so they're rougher than the peak. It's the total over all the ions that a collision gives, but leaves out excitation followed by autoionisation. Orbitals of like energies are listed together. Atoms beyond Ne have that basis uncontracted, and SBKJC core potentials, after Huo and Kim (Chem. Phys. Lett. 319, 576). Ionisation from those cores is left out.", "on_G₀W₀'s_levels": "The same sum, on ωB97X-D3(BJ)'s orbitals in that basis, with their binding energies from PySCF's G₀W₀ (density-fitted, by analytic continuation), and with no level moved. Each estimates a band of the photoelectron spectrum, without spin–orbit coupling, though beyond about 20 eV a real band often breaks up into satellites. Levels that DFT puts deeper than 40 eV only keep DFT's energies, and are marked so. A level's make-up is Löwdin's, in the free atoms' orbitals. Each spin has levels of its own, which only roughly stand for the ion's multiplets.", "dipole_and_polarisability": "ωB97M-V without its VV10 term, in PySCF, with all electrons in x2c-TZVPPall and diffuse functions. The polarisability is the electronic part alone, from the dipole in small static fields."}, "checks_against_measurements": ["On 13 measured peak cross sections of main-group molecules (etchants, CO2 and halides of Si, Ga, Ge and Sn), BEB on Hartree–Fock's levels is off by a mean of 1.54 Å² (20.6%), and it misses the limits that were set beforehand (20% in values, 50% in their differences, and 85% of those with the right sign). Its mean signed error is -9.8%, and its largest is 3.71 Å². Its differences between related molecules are 38% off, and 10 of the 11 that are clearly not zero have the right sign. On those 13, BEB on G₀W₀'s levels is off by 22.7%, and misses the limits too. On 7 more (alcohols, oxides of nitrogen and C2H2), which are too few to judge, the two are off by 12.5% and 20.6%, or 16.1% and 19.5% with a rough value for SiMe4.", "The rates, and the cross sections away from the peak, aren't checked.", "On 240 measured photoelectron bands up to 20 eV, of 50 small closed-shell molecules with no metal (matched in order), G₀W₀ is off by a mean of 0.24 eV (1.6%) and at most 1.0 eV, which passes the limit of 3% that was set beforehand. On 58 measured first bands of closed shells, many with heavy atoms, G₀W₀ is off by a mean of 0.15 eV (1.3%) and at most 0.5 eV, which passes the limit of 3% that was set beforehand. Radicals' aren't checked.", "On 16 measured polarisabilities (of hydrides, halides, three metallocenes and OsO4), ωB97M-V is off by a mean of 0.31 Å³ (3.6%), which passes the limit of 6% that was set beforehand, as do its trends. It had no case like this one, so this counts as unchecked."], "vertical_ionisation_energy_eV": {"ωB97M-V": 7.51, "PBE0-D3(BJ)": 7.66, "r²SCAN-D4": 7.66, "B2GP-PLYP-D3(BJ)": 7.61, "CCSD(T)": 7.66}, "Hartree–Fock_orbitals_[binding_eV,kinetic_eV,electrons]": [[8.7, 20.1, 1, "moved to the ionisation energy"], [11.0, 29.4, 1], [11.3, 29.4, 1], [12.5, 24.5, 2], [12.7, 24.2, 3], [13.0, 25.9, 1], [13.6, 27.3, 3], [13.8, 27.1, 1], [14.2, 30.8, 4], [15.1, 25.1, 2], [16.1, 24.2, 2], [16.6, 23.5, 4], [17.4, 20.2, 1], [18.1, 19.2, 1], [23.0, 32.7, 3], [23.4, 31.2, 1], [27.8, 33.3, 4], [29.5, 14.7, 2], [305.4, 435.9, 8]], "BEB_cross_section_Å²": {"8 eV": 0.0843, "10 eV": 0.436, "12 eV": 0.827, "15 eV": 2.37, "20 eV": 6.33, "30 eV": 12.0, "50 eV": 16.5, "70 eV": 17.3, "100 eV": 16.6, "200 eV": 12.9, "500 eV": 7.42, "1000 eV": 4.46}, "its_peak": {"eV": 70, "Å²": 17.3}, "BEB_rate_coefficient_for_Maxwellian_electrons_m³_per_s": {"kT = 2 eV": {"value": 5.9e-16, "with_the_methods'_highest_and_lowest_ionisation_energies": [5.5e-16, 5.9e-16]}, "kT = 3 eV": {"value": 3.9e-15, "with_the_methods'_highest_and_lowest_ionisation_energies": [3.7e-15, 3.9e-15]}, "kT = 5 eV": {"value": 2.4e-14, "with_the_methods'_highest_and_lowest_ionisation_energies": [2.3e-14, 2.4e-14]}, "kT = 10 eV": {"value": 1.2e-13, "with_the_methods'_highest_and_lowest_ionisation_energies": [1.2e-13, 1.2e-13]}}, "on_G₀W₀'s_levels": {"G₀W₀_levels_[binding_eV,kinetic_eV,electrons,make-up]": [[8.0, 20.3, 1, "55% Si 3p"], [10.5, 30.1, 2, "52% C 2p, 22% Cl 3p"], [11.8, 24.6, 2, "69% Cl 3p"], [12.0, 24.9, 3, "61% Cl 3p"], [12.2, 26.5, 1, "39% Cl 3p, 32% C 2p"], [12.9, 27.6, 3, "49% C 2p, 41% H 1s"], [13.1, 27.5, 1, "52% C 2p, 42% H 1s"], [13.3, 31.3, 4, "72% C 2p"], [14.3, 25.8, 2, "46% C 2p, 22% H 1s"], [15.1, 24.5, 2, "65% C 2p, 24% H 1s"], [15.6, 23.9, 4, "64% C 2p, 29% H 1s"], [16.2, 20.3, 1, "43% C 2p"], [16.5, 19.9, 1, "39% C 2p, 22% Si 3s"], [20.5, 33.5, 3, "38% C 2s, 34% H 1s"], [20.8, 31.8, 1, "37% C 2s, 31% H 1s"], [24.2, 34.0, 4, "57% C 2s, 26% H 1s"], [25.0, 14.7, 2, "74% Cl 3s"], [279.5, 435.5, 8, "99% C 1s", "DFT's"]], "BEB_cross_section_Å²": {"10 eV": 0.298, "12 eV": 0.778, "15 eV": 2.92, "20 eV": 7.5, "30 eV": 13.8, "50 eV": 18.5, "70 eV": 19.2, "100 eV": 18.3, "200 eV": 14.1, "500 eV": 8.05, "1000 eV": 4.82}, "its_peak": {"eV": 68, "Å²": 19.2}, "BEB_rate_coefficient_for_Maxwellian_electrons_m³_per_s": {"kT = 2 eV": 5.7e-16, "kT = 3 eV": 4.3e-15, "kT = 5 eV": 2.7e-14, "kT = 10 eV": 1.4e-13}, "agreement": "Its first level, at 8.01 eV, is 7% above ωB97M-V's vertical ionisation energy. Its peak is 11% above that on Hartree–Fock's levels, and its rate at kT = 3 eV is 10% above theirs."}, "in_ωB97M-V": {"dipole_moment_D": 2.11, "mean_polarisability_Å³": 14.2}, "atoms_in_ωB97X-D3(BJ)_Å": "Si 0.000 0.000 0.000; C 0.255 1.933 2.113; C -0.759 1.195 1.233; H 0.969 2.504 1.498; H -0.241 2.641 2.795; H 0.840 1.230 2.727; H -1.360 1.915 0.649; H -1.473 0.621 1.850; C -2.182 0.143 -1.843; C -1.296 -0.842 -1.066; H -2.909 -0.388 -2.478; H -2.751 0.797 -1.164; H -1.576 0.791 -2.496; H -1.907 -1.479 -0.403; H -0.777 -1.525 -1.758; Cl 1.227 1.108 -1.258", "run_times": ["ωB97X-D3(BJ) relaxations of a neutral species, with its vibrations, and its single points in four functionals and with spin–orbit coupling, and its ions at that structure, its Hartree–Fock orbitals and its dipole in small fields, in PySCF (16 atoms): 867 s on 8 vCPUs (AMD EPYC).", "ωB97X-D3(BJ) single points of a neutral and its cation, with the neutral's Hartree–Fock orbitals and G0W0 levels, in PySCF (16 atoms): 198 s on 4 vCPUs (AMD EPYC)."]}